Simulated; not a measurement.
{"formula": "Rb2CrTe3O12", "space_group": "R-3m", "property": "relaxed structure and formation energy", "method": {"name": "r²SCAN", "program": "our DFT code", "known_error": "On oxides and halides in our tests, it missed measured formation enthalpies by 0.07 eV per atom and volumes by 1% on average. Its competing phases and elements may have used any of our builds. Put on one zero, their energies agreed within 0.13 meV per atom in nine of ten, but about one magnetic run in fifty ended in another state."}, "notes": ["A learned potential took the relaxation's first steps, and DFT finished it. No distortion of lower symmetry was looked for, except any that an order of spins or orbitals brings, so the crystal may be unstable against one.", "The values with spin–orbit coupling rest on a further run, with no atom moved and the spins started along c. All the others leave it out. In our tests on six compounds, our DFT code and VASP differed by 0.01 eV per atom on average in the coupling's effect on the formation energy.", "The hull is built from a list of measured and predicted phases of these elements, in the same method. Most of those were relaxed by a learned potential and then loosely by DFT, which in a few left the potential's cell as it was.", "In our tests the cohesive energies of 22 transition metals missed by 0.4 eV per atom on average, and a compound carries its elements' errors in proportion.", "A label such as O1 counts that element's sites, in the structure's order.", "Our list of phases has no other structure of this formula, so none was compared.", "Its gap is called direct or indirect in the zone of the magnetic cell, which is twice as large as the crystal's primitive cell and folds its bands.", "r²SCAN can choose the wrong magnetic order, or give one to a crystal that really has none."], "caution": "Some of these results are doubtful; see the notes after them.", "structure": {"cell": {"a": 7.169, "c": 17.097}, "sites": [["Rb", "6c", 0, 0, 0.3691], ["Cr", "3a", 0, 0, 0], ["Te", "9d", 0.5, 0, 0.5], ["O", "18h", 0.1279, 0.8721, 0.9394], ["O", "18h", 0.1314, 0.8686, 0.1941]], "relaxed_in": "r²SCAN", "before_relaxation": {"source": "a guess, made by putting other elements into another crystal's structure, and relaxing or resizing it with learned potentials", "space_group": "R-3m", "cell": {"a": 7.159, "c": 17.111}, "sites": [["Rb", "6c", 0, 0, 0.3677], ["Cr", "3a", 0, 0, 0], ["Te", "9d", 0.5, 0, 0.5], ["O", "18h", 0.1284, 0.8716, 0.9393], ["O", "18h", 0.1313, 0.8687, 0.1938]]}}, "values": {"formation_energy_eV_per_atom": -1.481, "energy_above_hull_meV_per_atom": 0, "cohesive_energy_eV_per_atom": 4.03, "band_gap_eV": 0.41, "gap_is_direct": false, "least_direct_gap_eV": 0.58, "density_g_per_cm3": 5.22, "volume_Å3_per_atom": 14.09, "magnetic_order": "antiferromagnetic", "kind_of_order_is_decided_in_this_method": true, "net_moment_μB_per_formula_unit": 0.0, "formation_energy_with_spin_orbit_eV_per_atom": -1.469, "band_gap_with_spin_orbit_eV": 0.41, "dimensions_of_bonding": 3, "is_polar": false, "nearest_neighbours_Å": {"Te–O": 1.88, "Cr–O": 1.9, "Rb–O": 3.04}, "neighbours": {"Rb": "9 O (3 at 3.04, 3 at 3.07 and 3 at 3.41 Å) [9 more O at 3.64 to 3.69 Å]", "Cr": "6 O at 1.90 Å [CrO₆ octahedron]", "Te": "6 O (2 at 1.88 and 4 at 1.95 Å) [TeO₆ octahedron, angles 86 to 94°]", "O1": "1 Te at 1.88 Å, 1 Cr at 1.90 Å (Te–O–Cr 138°) and 1 Rb at 3.04 Å", "O2": "2 Te at 1.95 Å (134° apart) and 2 Rb at 3.07 and 3.41 Å"}, "lowest_mixture_of_other_formulas": [{"formula": "RbTe2O6", "space_group": "C2/m", "share_of_atoms": 0.625, "formation_energy_eV_per_atom": -1.272, "structure_is_by_analogy": true}, {"formula": "Rb2Cr2O7", "space_group": "C2/c", "share_of_atoms": 0.229, "formation_energy_eV_per_atom": -2.033, "structure_is_from": "the Materials Project"}, {"formula": "TeO3", "space_group": "R-3c", "share_of_atoms": 0.083, "formation_energy_eV_per_atom": -0.932, "structure_is_from": "the Materials Project"}, {"formula": "Cr2TeO6", "space_group": "P4_2/mnm", "share_of_atoms": 0.062, "formation_energy_eV_per_atom": -1.886}], "energy_above_that_mixture_meV_per_atom": -24}, "notes_on_the_results": {"notes": ["Through its 6 O, Cr shares corners with 6 Te. Through its 6 O, Te shares corners with 2 Cr and 4 Te (Te–O–Te 134°). That count leaves out Rb.", "The formation energy is relative to bcc Rb, antiferromagnetic bcc Cr, trigonal Te and O₂ molecules.", "The relaxed crystal is itself among the listed phases, one built by analogy with a form of Rb₂TiTe₃O₁₂.", "In its magnetic order, a distortion strains the crystal by up to 0.4% and shifts atoms by up to 0.03 Å, which is averaged out in the structure that is given. Before that averaging, Cr has 6 O (4 at 1.88 and 2 at 1.93 Å).", "Without a U, the gap in r²SCAN of a compound with moments on an open d shell can be several times too narrow."]}, "run_times": {"relaxation_and_ground_state": ["The learned potential PET-OMat, first guess at the structure, which DFT may not use (18 atoms): 9 s on 4 vCPUs (AMD EPYC).", "Our DFT code, r²SCAN single point, 3 runs (18 atoms, spin-polarised): from 37 s (4×4×4 k-mesh, light settings) to 51 s (50 k-points) on 4 vCPUs (Intel Xeon), summing to 2.2 min.", "Our DFT code, r²SCAN single point, 3 runs (spin-polarised): from 12 s (36 atoms, 32 k-points, light settings) to 35 s (18 atoms, 7×7×7 k-mesh) on 16 vCPUs (Intel Xeon), summing to 63 s.", "Our DFT code, r²SCAN relaxation (18 atoms, 196 k-points, spin-polarised, 7 steps): 60 s on 16 vCPUs (AMD EPYC).", "Our DFT code, r²SCAN single point (18 atoms, 4×4×4 k-mesh, light settings): 14 s on 4 vCPUs (Intel Xeon).", "Our DFT code, r²SCAN single point, 10 runs (spin-polarised): from 10 s (18 atoms, 4×4×4 k-mesh, light settings) to 53 s (36 atoms, 81 k-points) on 16 vCPUs (Intel Xeon), summing to 4.2 min.", "Our DFT code, r²SCAN relaxation, 2 runs (spin-polarised): 39 s (36 atoms, 32 k-points, 6 steps) and 45 s (18 atoms, 72 k-points, 7 steps) on 16 vCPUs (Intel Xeon).", "Our DFT code, r²SCAN single point with band energies, 3 runs (36 atoms, spin-polarised): from 31 s (24 k-points, bands at 11 k-points) to 97 s (81 k-points, bands at 80 k-points) on 16 vCPUs (Intel Xeon), summing to 2.9 min.", "Our DFT code, r²SCAN+SOC single point with band energies (36 atoms, 24 k-points, bands at 11 k-points): 76 s on 16 vCPUs (Intel Xeon).", "Together these used 3.3 vCPU-hours."]}}